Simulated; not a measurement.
{"formula": "TaCoRhGa", "space_group": "F-43m", "property": "orbital make-up of the electronic states", "method": {"name": "r²SCAN, with Löwdin's projections of the states", "program": "our DFT code", "known_error": "In our tests on 61 crystals, our DFT code and VASP agreed within 0.05 eV on a centre and 1 point on a share nine times in ten, but another choice of orbitals often changes a share by 10 to 60% of itself, and typically moves a centre by 0.1 eV, or by 0.3 for an early metal's d and 0.7 for a metal's p."}, "notes": ["Our DFT code projects the states on free atoms' orbitals, made orthogonal by Löwdin's method, and our own script averages over energy, so counts and shares are approximate.", "A shell's centre is the mean energy of the middle 80% of its filled states, over all its element's atoms, and its marks are the means around their 10% and 90% points. Its count includes its share of the bonds, so a formally empty shell has one too.", "Energies are from the Fermi level, and states are counted down to −12 eV, or −17 for Ta 5d, Ga 4s and Ga 4p. A shell may have gaps between its marks, so its centre is a mean and needn't be a level. Weight in a distant band can pull a mark far out, and the centre too.", "Densities of states are of both spins, and are converged to about 5%, except beside narrow peaks and in dips. Those at the Fermi level are averaged over about 0.1 eV, so beside a steep edge they take in its tail.", "The rest of the states lies in shells that aren't named, such as most elements' outer s, or in no orbital, as between the atoms. Most metals' empty p shells aren't projected on, so their neighbours' counts and shares take in part of that weight.", "These states are calculated without spin–orbit coupling, which would split Ta 5d.", "The remaining notes are on the crystal's structure and ground state.", "r²SCAN puts the magnetic metals Cr, Fe and Co too low in energy beside many of their compounds, so one that has been made can seem unstable, most of all where that element is among its competing phases.", "r²SCAN can give a metal moments that are too large, or that the real one lacks, and can choose the wrong order."], "caution": "The crystal's structure or ground state is in some doubt; see the notes after the results.", "structure": {"cell": {"a": 6.089}, "sites": [["Ta", "4a", 0, 0, 0], ["Co", "4c", 0.25, 0.25, 0.25], ["Rh", "4d", 0.75, 0.75, 0.75], ["Ga", "4b", 0.5, 0.5, 0.5]], "relaxed_in": "r²SCAN", "starting_structure": "a calculated one from the Open Quantum Materials Database"}, "values": {"filled_shells": {"Ta 5d": {"electrons_per_atom": 3.9, "centre_eV": -3.38, "lower_mark_eV": -6.3, "upper_mark_eV": -0.8}, "Co 3d": {"electrons_per_atom": 7.8, "centre_eV": -2.66, "lower_mark_eV": -4.6, "upper_mark_eV": -1.2}, "Rh 4d": {"electrons_per_atom": 8.2, "centre_eV": -3.74, "lower_mark_eV": -5.5, "upper_mark_eV": -1.8}, "Ga 4s": {"electrons_per_atom": 1.1, "centre_eV": -8.01, "lower_mark_eV": -9.5, "upper_mark_eV": -3.3}, "Ga 4p": {"electrons_per_atom": 2.6, "centre_eV": -4.03, "lower_mark_eV": -6.6, "upper_mark_eV": -1.1}}, "states_at_the_fermi_level_per_eV_per_atom": 0.14, "mean_states_per_eV_per_atom_in_ranges_from_the_fermi_level": {"−1.5 to 0 eV": 0.56, "−0.3 to 0 eV": 0.23, "0 to 0.3 eV": 0.093, "0 to 1.5 eV": 0.62}, "shares_at_the_fermi_level_percent": {"Ta 5d": 46, "Rh 4d": 19, "Co 3d": 17, "Ga 4p": 10, "the rest": 7}, "states_at_the_fermi_level_per_eV_per_atom_of_its_element": {"Ta 5d": 0.27, "Co 3d": 0.1, "Rh 4d": 0.11, "Ga 4s": 0.003, "Ga 4p": 0.057}}, "ground_state": {"method": "r²SCAN", "program": "our DFT code", "energy_above_hull_meV_per_atom": 38, "magnetic_order": "ferromagnetic"}, "notes_on_the_results": {"notes": ["Within 1.5 eV of the Fermi level the density of states, per eV and atom and averaged over about 0.1 eV, is highest (1.29) at the lower end of that range. Within 1.5 eV of the Fermi level it is lowest (0.085) at +0.20 eV.", "The remaining notes are on the crystal's structure and ground state.", "The gap depends on the magnetic order: on the k-points of the final runs in r²SCAN, an order with opposed spins at +16.5 meV per Co has a gap of about 0.3 eV, where the given order has none."]}, "run_times": {"this_property": ["Our DFT code, r²SCAN single point with density of states (4 atoms, 10×10×10 k-mesh, 19×19×19 k-mesh for the density of states, spin-polarised): 1.7 min on 4 vCPUs (Intel Xeon)."]}}